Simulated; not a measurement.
{"film": "amorphous InGaZnO₄ of low density (4.75 g/cm³)", "defect": "two H in an oxygen vacancy", "method": "Plane-wave PAW DFT in VASP 6.6.1, with the potentials In_d, Ga_d_GW, Zn, O and H, at 450 eV, in a periodic amorphous cell of about 72 metal atoms, made self-consistent at the one k-point (¼, ¼, ¼). Each run begins with a rough one in PBEsol, which in a charged cell gives a BRMIX warning, as it starts from neutral atoms. Every run is a single point at a structure that r²SCAN relaxed in our DFT code, in a cell that a learned potential had quenched. A defect's structure is a minimum from a search about one site. It needn't be the lowest there, nor its charge the stable one. The cell has one defect for about 100 O, and a uniform background cancels any charge. Its O are matched to the perfect film's by the least movement, which also names any vacant site, and a distance from the defect is from the nearest of that site and its H. r²SCAN and LAK are meta-GGAs, and HSE06 is a screened hybrid. A shift is a core electron's binding energy, as XPS sees it, less its element's mean in the perfect cell. An initial-state shift has no hole, and is that of the depth of r²SCAN's 1s level, for the metals too. A shift with the hole comes from the cost in total energy of taking an electron from one atom's O 1s, In 3d, Ga 2p or Zn 2p shell and out of the cell, while the valence electrons relax, without spin, and the atoms and the other core electrons are held. That cost less the 1s level's depth is set against its mean over eight O, or two atoms of that metal, drawn at random from the perfect cell, and the difference is added to the initial-state shift. A defect's cell is aligned with the perfect one on the levels of the half of the atoms that lie furthest from the defect. The atoms described are any hydroxyl's O, the nearest metal to any H on metal and, where electrons are trapped, the nearby metal or pair of metals whose spheres gain most s electrons in r²SCAN. Beside an H, those must also match the metals that hold the electrons in our DFT code. If that leaves no O or no metal, the most changed one is added, which is that within 4 Å whose 1s level the defect moves most, up or down. In, Ga and Zn count as bonded to O within 2.65, 2.35 and 2.5 Å, and to H within 2.45, 2.2 and 2.25, and H to O within 1.3.", "film's_making": "The film is modelled by 8 cubic, periodic and stoichiometric cells of 168 atoms, with no surface and no hydrogen of their own. A learned potential cooled each from a melt, at 10 K/ps from 1,900 to 700 K, in a swollen box that it then released, which left it less dense, with wider voids. r²SCAN relaxed the cells to zero pressure, though a cube keeps a shear stress of about 1 GPa, and aged them: it put a vacancy (neutral, and +2) or a proton at each O, or a hydride beside each metal atom, relaxed, undid that and relaxed again, and kept any form that was over 0.04 eV lower with no O–O or metal–metal bond. A wider search can still find lower ones. A sputtered or ALD film isn't made so, and its structure may differ.", "known_errors": "An initial-state shift can have the wrong sign beside a defect: in our first 450 or so defects, r²SCAN's hole added 0.4 to 1.0 eV at a hydroxyl, and took 0.3 to 1.0 eV from a metal with trapped electrons, 0.2 ± 0.1 from a hydride's metal and 0.1 ± 0.2 from an O beside a vacancy. Beside a charged defect that was alone, with no free carriers, the shifts would be roughly 0.2 eV higher for each positive charge and lower for each negative one, which can be 100% of them, and that isn't added. The few drawn atoms leave the zero of the shifts with a hole unsure by about 0.04 eV, or 8% of a shift of 0.5 eV. In five defects' cells, a cutoff of 600 eV or four k-points moved r²SCAN's shifts by at most 0.01 eV, or 2% of their mean size. Between gases, such shifts were within about 5% of those of PySCF with all electrons, though each metal had only two or three gases. No larger cell was tried, and no second code has repeated a film.", "lab_check": "Against hydroxyls' measured O 1s shifts in eight crystalline hydroxides and oxyhydroxides, r²SCAN's were 14% (0.16 eV) off on average, mostly too small, which passes our bar of 25%. LAK's and HSE06's were 12% off. In amorphous InGaZnO₄, ZnGa₂O₄ and ZnAl₂O₄, seven separations of O 1s from a metal's line, less the same in that metal's own oxide, were 92% (0.23 eV) off in r²SCAN, which misses that bar, though the sources themselves scatter by 0.1 to 0.3 eV. The shifts of metal–metal bonds in GaSe and InSe had the right sign and were 33% too small, but are too few for a test. No shift at a vacancy or a hydride was checked.", "series": "XPS shifts: pairs of H in oxygen vacancies in amorphous InGaZnO₄ of low density (4.75 g/cm³)", "cell": {"name": "cell 1, site 149", "atoms_with_no_defect": "In24 Ga24 Zn24 O96", "side_Å": 13.92, "film's_density_g/cm³": 4.75}, "charge": "0", "hydrogen_is": "two H on metals", "metals_about_the_vacant_site_in_the_perfect_film": "In2Ga", "atoms_within_4_Å_of_the_defect_or_described_below,_by_their_numbers_in_this_cell,_xyz_in_Å": "the vacant site: -0.93 -0.19 -1.62; H 167: 0.00 0.00 0.00; H 168: -0.97 -0.14 -2.05; Ga 39: -0.41 0.57 -3.33; In 23: -1.05 -1.29 0.37; In 6: -3.09 -0.48 -2.36; O 133: -2.21 -2.28 -1.19; O 84: -1.85 1.48 -4.02; O 81: 0.56 -0.46 -4.46; O 74: -3.57 0.61 -0.67; O 113: -2.75 -1.77 -3.90; O 147: 0.78 2.03 -3.48; O 130: -0.13 -0.20 3.17; O 85: -2.39 -0.99 1.95; O 86: -0.40 -3.01 1.26; In 17: -1.51 -3.22 -3.21; Zn 64: -0.19 -2.31 3.04; O 112: -4.54 0.72 -3.33; Zn 48: -3.70 0.54 1.23", "atoms": [{"line": "O 1s of atom 74", "is": "the most changed O within 4 Å", "neighbours_(and_how_many_O_each_metal_has)": "Zn at 1.90 Å (4 O), In at 2.07 Å (4 O), In at 2.15 Å (5 O)", "from_the_defect_Å": 2.91, "in_the_perfect_film": "Zn at 1.90 Å (4 O), In at 2.11 Å (6 O), In at 2.11 Å (5 O)", "moved_from_there_Å": 0.13, "initial-state_shift_in_r²SCAN_eV": -0.11, "of_which_the_change_from_the_perfect_film_eV": 0.35, "shift_with_the_hole_eV": {"r²SCAN": -0.26, "LAK": -0.26, "HSE06": -0.28}}, {"line": "In 3d of atom 23", "is": "the nearest metal to an H on metal", "neighbours": "O at 2.05, 2.10 and 2.18 Å; H at 1.70 Å; nearest metal Zn at 2.99 Å", "from_the_defect_Å": 1.7, "in_the_perfect_film": "O at 2.00, 2.05, 2.08 and 2.08 Å; nearest metal Zn at 3.13 Å", "moved_from_there_Å": 0.42, "initial-state_shift_in_r²SCAN_eV": 0.09, "of_which_the_change_from_the_perfect_film_eV": 0.0, "shift_with_the_hole_eV": {"r²SCAN": 0.03, "LAK": 0.01, "HSE06": -0.02}}, {"line": "Ga 2p of atom 39", "is": "the nearest metal to an H on metal", "neighbours": "O at 1.80, 1.83 and 1.89 Å; H at 1.57 Å; nearest metal Zn at 2.72 Å", "from_the_defect_Å": 1.57, "in_the_perfect_film": "O at 1.81, 1.81, 1.87 and 1.88 Å; nearest metal Zn at 2.71 Å", "moved_from_there_Å": 0.25, "initial-state_shift_in_r²SCAN_eV": 0.0, "of_which_the_change_from_the_perfect_film_eV": 0.16, "shift_with_the_hole_eV": {"r²SCAN": -0.18, "LAK": -0.2, "HSE06": -0.19}}], "other_atoms_within_4_Å": {"columns": "the atom (and its neighbours), its distance from the defect in Å, its initial-state shift in r²SCAN, and the change in that from the perfect film, in eV", "rows": ["In 6 (4 O and 1 H, was 6 O) 2.17 0.43 0.55", "O 133 (In4) 2.49 0.51 0.33", "O 84 (In2Ga, was In3Ga) 2.69 -0.65 -0.19", "O 81 (InGaZn) 2.87 -0.62 -0.06", "O 113 (In2Zn) 3.04 -0.08 0.30", "O 147 (InGaZn2) 3.14 0.01 -0.11", "O 130 (InGaZn) 3.18 -0.32 -0.05", "O 85 (InGa2Zn, was InGaZn) 3.24 -0.16 -0.07", "O 86 (InZn2) 3.29 -0.36 -0.09", "In 17 (5 O) 3.34 0.24 0.21", "Zn 64 (4 O) 3.82 -0.46 0.07", "O 112 (In3) 3.88 -0.36 0.10", "Zn 48 (4 O) 3.93 -0.12 0.06"]}, "initial-state_shifts_in_r²SCAN_of_the_cell's_95_O": {"mean_change_from_the_perfect_film_of_the_10_within_4_Å_eV": 0.05, "greatest_eV": {"here": 1.22, "at_the_same_sites_in_the_perfect_film": 1.22}, "number_over_+0.8_eV": {"here": 2, "at_the_same_sites_in_the_perfect_film": 2}}, "mean_seconds_for_one_hole_on_16_vCPUs,_with_the_last_two_starting_from_r²SCAN's_orbitals": {"the start in PBEsol": 323, "r²SCAN": 518, "LAK": 557, "HSE06": 3020}, "run_times": ["r²SCAN ground state, with core levels and field gradients, in VASP, 2 runs (168 to 169 atoms): 685 to 869 s each on 16 vCPUs (AMD EPYC).", "single points with a core hole in r²SCAN, then LAK, then HSE06, in VASP, 3 runs (169 atoms): 3,220 to 5,219 s each on 16 vCPUs (AMD EPYC).", "LAK ground state, with core levels and field gradients, in VASP (169 atoms): 1,061 s on 16 vCPUs (AMD EPYC).", "HSE06 ground state, with core levels and field gradients, in VASP (169 atoms): 2,982 s on 16 vCPUs (Intel Xeon)."]}